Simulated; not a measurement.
{"series": "Nb on Ga's site in β-Ga2O3, at each charge, as a scatterer of heat", "what_changes": "the charge", "about": "These values are gathered from the members' own records, and the series may have further members that aren't given here. A pair of members is compared in the methods that have both. The methods disagree on it if two put it in opposite orders, each by more than any stated margin, and it's otherwise too close to tell if one is within that margin. Signs are counted likewise. A percentage is null where the mean size is within the margin. Agreement between methods doesn't show that they're right.", "quantities": [{"quantity": "the thermal resistivity that 1e20 defects per cm³ add at 300 K, in m K/kW", "methods_and_checks": ["Each value is from VASP's force constants in that method, our T-matrix for one defect, and phono3py's Boltzmann equation, with our own sum over the three lowest branches. HSE06 and PBEsol take part of their force constants from r²SCAN, so the three aren't independent. Scattering by free carriers is left out, and for dopants that give them the measured added resistivity is typically four times r²SCAN's. For other impurities r²SCAN's is typically off by a factor of 1.6, either way. Both missed our pass mark of 1.5. Defects nearly always lower the conductivity, so the tally of signs says little here."], "members": [{"member": "a charge of +2", "note": "It's at 4i (0.3412, 0, 0.1853).", "r²SCAN": 11.9, "HSE06": 12.2, "PBEsol": 13.6}, {"member": "a charge of +1", "note": "It's at 4i (0.3412, 0, 0.1853).", "r²SCAN": 5.08, "HSE06": 4.44, "PBEsol": 5.27}], "agreement": {"all methods": {"on_each_member's_sign": {"agree": 2, "disagree": 0}, "on_each_pair's_order": {"agree": 1, "disagree": 0}}, "HSE06 against r²SCAN": {"on_each_member's_sign": {"agree": 2, "disagree": 0}, "on_each_pair's_order": {"agree": 1, "disagree": 0}, "mean_difference": -0.17, "mean_absolute_difference_as_percent_of_the_mean_size": 5.5, "mean_absolute_difference_in_changes_between_members_as_percent_of_their_mean_size": 13.8}, "PBEsol against r²SCAN": {"on_each_member's_sign": {"agree": 2, "disagree": 0}, "on_each_pair's_order": {"agree": 1, "disagree": 0}, "mean_difference": 0.945, "mean_absolute_difference_as_percent_of_the_mean_size": 11.1, "mean_absolute_difference_in_changes_between_members_as_percent_of_their_mean_size": 22.1}}}, {"quantity": "the fall in the conductivity, as a mean over directions, at 300 K with 1e20 defects per cm³, in per cent", "methods_and_checks": ["Each value is from VASP's force constants in that method, our T-matrix for one defect, and phono3py's Boltzmann equation, with our own sum over the three lowest branches. HSE06 and PBEsol take part of their force constants from r²SCAN, so the three aren't independent. Scattering by free carriers is left out, and for dopants that give them the measured added resistivity is typically four times r²SCAN's. For other impurities r²SCAN's is typically off by a factor of 1.6, either way. Both missed our pass mark of 1.5. Defects nearly always lower the conductivity, so the tally of signs says little here."], "members": [{"member": "a charge of +2", "note": "It's at 4i (0.3412, 0, 0.1853).", "r²SCAN": 18.5, "HSE06": 16.7, "PBEsol": 18.9}, {"member": "a charge of +1", "note": "It's at 4i (0.3412, 0, 0.1853).", "r²SCAN": 8.8, "HSE06": 6.8, "PBEsol": 8.3}], "agreement": {"margin": 1.0, "all methods": {"on_each_member's_sign": {"agree": 2, "disagree": 0}, "on_each_pair's_order": {"agree": 1, "disagree": 0}}, "HSE06 against r²SCAN": {"on_each_member's_sign": {"agree": 2, "disagree": 0}, "on_each_pair's_order": {"agree": 1, "disagree": 0}, "mean_difference": -1.9, "mean_absolute_difference_as_percent_of_the_mean_size": 13.9, "mean_absolute_difference_in_changes_between_members_as_percent_of_their_mean_size": 2.1}, "PBEsol against r²SCAN": {"on_each_member's_sign": {"agree": 2, "disagree": 0}, "on_each_pair's_order": {"agree": 1, "disagree": 0}, "mean_difference": -0.05, "mean_absolute_difference_as_percent_of_the_mean_size": 3.3, "mean_absolute_difference_in_changes_between_members_as_percent_of_their_mean_size": 9.3}}}, {"quantity": "the guest's mean stiffness against being moved alone, as a change in per cent from that of the atom that it replaces", "methods_and_checks": ["Each value is from VASP's force constants in that method, our T-matrix for one defect, and phono3py's Boltzmann equation, with our own sum over the three lowest branches. HSE06 and PBEsol take part of their force constants from r²SCAN, so the three aren't independent. Scattering by free carriers is left out, and for dopants that give them the measured added resistivity is typically four times r²SCAN's. For other impurities r²SCAN's is typically off by a factor of 1.6, either way. Both missed our pass mark of 1.5."], "members": [{"member": "a charge of +2", "note": "It's at 4i (0.3412, 0, 0.1853).", "r²SCAN": 70.0, "HSE06": 81.0, "PBEsol": 77.0}, {"member": "a charge of +1", "note": "It's at 4i (0.3412, 0, 0.1853).", "r²SCAN": 54.0, "HSE06": 63.0, "PBEsol": 62.0}], "agreement": {"margin": 2.0, "all methods": {"on_each_member's_sign": {"agree": 2, "disagree": 0}, "on_each_pair's_order": {"agree": 1, "disagree": 0}}, "HSE06 against r²SCAN": {"on_each_member's_sign": {"agree": 2, "disagree": 0}, "on_each_pair's_order": {"agree": 1, "disagree": 0}, "mean_difference": 10.0, "mean_absolute_difference_as_percent_of_the_mean_size": 16.1, "mean_absolute_difference_in_changes_between_members_as_percent_of_their_mean_size": 12.5}, "PBEsol against r²SCAN": {"on_each_member's_sign": {"agree": 2, "disagree": 0}, "on_each_pair's_order": {"agree": 1, "disagree": 0}, "mean_difference": 7.5, "mean_absolute_difference_as_percent_of_the_mean_size": 12.1, "mean_absolute_difference_in_changes_between_members_as_percent_of_their_mean_size": 6.2}}}]}